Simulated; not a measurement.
{"formula": "GdVO4", "space_group": "I4_1/amd", "property": "relaxed structure and ground state", "method": {"name": "BEEF-vdW", "program": "VASP 6.6.1", "in_general": "The crystal is relaxed with density functional theory in VASP, a plane-wave PAW code, using BEEF-vdW, a nonlocal van der Waals functional that was trained on molecules, solids and surfaces, with spin. DFT starts from a learned potential's guess (PET-MAD or PET-OMat) where that lies near the starting structure, and from the starting structure too where the guess goes far. A few collinear magnetic orders are tried wherever a moment survives, and the relaxation keeps the starting symmetry unless such an order lowers it. All this is at 0 K, for perfectly ordered crystals, without zero-point energy, spin–orbit coupling or a Hubbard U. VASP gives the energies, forces and stresses, and our own optimiser moves the atoms and the cell, with the stress corrected for the finite cutoff."}, "caution": "Some of these results are doubtful; see the notes after them.", "values": {"volume_Å3_per_atom": 14.29, "density_g_per_cm3": 5.27, "formation_energy_eV_per_atom": -3.045, "band_gap_eV": 2.92, "least_direct_gap_eV": 2.92, "magnetic_order": "ferromagnetic", "net_spin_moment_μB_per_formula_unit": 7.0, "largest_atomic_spin_moment_μB": 6.86}, "structure": {"origin_choice": 2, "cell": {"a": 7.312, "c": 6.413}, "sites": [["Gd", "4a", 0, 0.75, 0.125], ["V", "4b", 0, 0.25, 0.375], ["O", "16h", 0, 0.0682, 0.2039]], "relaxed_in": "BEEF-vdW", "starting_structure": "a measured one from the Crystallography Open Database", "before_relaxation": {"space_group": "I4_1/amd", "origin_choice": 2, "cell": {"a": 7.19, "c": 6.33}, "sites": [["Gd", "4a", 0, 0.75, 0.125], ["V", "4b", 0, 0.25, 0.375], ["O", "16h", 0, 0.06, 0.225]]}}, "measured": ["Measured at an unlisted temperature: a = 7.190 Å and c = 6.330 Å (Milligan and Vernon, Journal of Physical Chemistry 56, 145, 1952; COD 1527824). The relaxed volume is 4.8% larger. In the measured cell, the relaxed fractional coordinates put every atom within 0.15 Å of its measured place."], "notes_on_the_results": {"notes": ["Relaxed GdVO₄: space group I4_1/amd, 12 atoms in the primitive cell, 14.29 Å³ per atom, 5.27 g/cm³", "Neighbours: Gd has 8 O (4 at 2.38 and 4 at 2.49 Å) [distorted GdO₈ triangular dodecahedron]. V has 4 O at 1.72 Å [VO₄ tetrahedron, angles 101 to 114°]. O has 1 V at 1.72 Å and 2 Gd at 2.38 and 2.49 Å. The shortest Gd–V distance is 3.21 Å, Gd–Gd 3.99 Å and V–V 3.99 Å.", "DFT ends in this structure both from the starting structure and from a learned potential's guess.", "Formation energy: −3.045 eV per atom, from hcp Gd (space group P6_3/mmc, antiferromagnetic in BEEF-vdW, unlike the real metal), bcc V (space group Im-3m) and O₂ molecules.", "Magnetism: undecided, since the lowest states are too close to rank with confidence. One has opposed spins and no net moment, and the results here are for another, which is ferromagnetic, with a net moment of 7.00 μB per formula unit (μ₀M = 0.952 T). The moments within atomic spheres, whose radii are about 0.4 of each atom's shortest bond and so grow with it, are Gd 6.86 μB.", "No state is clearly lower than this one, of those found from six collinear starts. On the structure relaxed from parallel spins, rougher runs with fewer k-points give the states these energies in meV per Gd, by the share of Gd–Gd pairs that are opposed: half at 3.99 Å and all at 6.08 Å, −4.6; 3/4 at 3.99 Å and half at 6.08 Å, −2.4; 1/4 at 3.99 Å and half at 6.08 Å, −1.7; all at 3.99 Å and none at 6.08 Å, −1.4; parallel, 0. With the full k-points, and relaxed only where that promised a gain, the best other state lies 0.2 meV per Gd lower. That is within these runs' error, and here parallel spins are shown. The list leaves out further states, from −1.0 up.", "Band gap (BEEF-vdW): 2.92 eV, direct, at Γ. Both edges belong to the majority spin."]}, "run_times": {"this_calculation": ["VASP, BEEF-vdW single point, 7 runs (12 atoms, spin-polarised): from 51 s (3×3×3 k-mesh, light settings) to 3.7 min (108 k-points) on 16 vCPUs, summing to 14 min.", "VASP, BEEF-vdW single point, 6 runs (24 atoms, spin-polarised): from 3.1 min (16 k-points, light settings) to 22 min (54 k-points) on 32 vCPUs, summing to 46 min.", "The learned potential PET-OMat, finite-difference Hessian to precondition DFT's relaxation, 2 runs (12 atoms): 9 s each on 4 vCPUs (AMD EPYC).", "VASP, BEEF-vdW relaxation, 2 runs (12 atoms, 3×3×3 k-mesh, spin-polarised): 3.4 min (3 steps) and 5.5 min (5 steps) on 16 vCPUs.", "VASP, BEEF-vdW single point with band energies (12 atoms, 108 k-points, bands at 68 k-points, spin-polarised): 10 min on 16 vCPUs (AMD EPYC).", "Together these used 33 vCPU-hours."]}}